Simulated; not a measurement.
{"property": "segregation of a dopant, solute or vacancy to a planar fault", "host": "Ti", "host_structure": "hcp", "fault": "I2 stacking fault on (0 0 0 1)", "guest": "In on a site of Ti", "series": ["Guests on sites of Ti at the I2 stacking fault on (0 0 0 1) in hcp Ti"], "definition": "A segregation energy is that of the cell with the guest at a site, less that with it at the reference, 10.5 Å from the fault's middle. A negative one means that the fault binds the guest.", "method": "r²SCAN, with plane waves and PAW, in a fixed periodic cell of 120 sites, in which the faults lie 23 Å apart and the guest 10.2 Å from its images. The learned potential PET-MAD, which knows no charge, relaxed 15 starts, with the guest or its neighbours pushed off each site. r²SCAN relaxed every atom, from each ideal site, keeping each start's symmetry. The plane waves faded out smoothly about a cutoff of 360 eV, with Gaussian smearing of 0.2 eV, and energies are taken to zero width. It was relaxed on 3×3×1 k-points, and its energy is on 6×6×2. The DFT code's search for lower electronic states ran on each final structure, on the coarser mesh, and included magnetic ones. PBEsol and RPBE repeated the main sites as single points on r²SCAN's structures, at 330 and 330 eV. The structures were scaled by 0.989 for PBEsol and 1.011 for RPBE, which brings the pure host to that functional's own volume. There is no spin–orbit coupling, and no vibration or temperature. Neighbours are listed out to 3.51 Å, or to 1.22 times the nearest one's distance if that is more.", "known_errors": "No segregation energy has been checked directly. The changes that they imply in an intrinsic fault's energy missed their check against four measured alloys of Cu and Ag, with 5 to 10% of solute: all fell, as measured, but the median error was 75% (8 mJ/m²), and the three of Cu fell too far. Wider or longer cells, or denser k-meshes, moved the energies of ten substitutional solutes in nonmagnetic elemental metals by 0.005 eV (5%) on average, and at most by 0.02. Larger cells weren't tried in compounds. A search with three times the starts and no symmetry changed one of 13 cases drawn at random, none of them an interstitial, by over 0.01 eV. That was Ni in TiN, by 0.06, which can leave its site in several directions. A metal's expansion is an estimate, corrected by the finer mesh's stress and a guessed stiffness, and can differ by 0.05 Å from its relaxed structure's.", "segregation_energy_on_the_site_nearest_the_fault's_middle_eV": {"r2SCAN": -0.401, "PBEsol": -0.36, "RPBE": -0.359}, "agreement": "The methods agree on the sign. They span 0.042, or 11% of their mean size.", "sites": [{"height_ang": -1.17, "segregation_energy_eV": {"r2SCAN": -0.401, "PBEsol": -0.36, "RPBE": -0.359}, "r2SCAN": {"without_the_guest": {"stacking": "cubic", "neighbours_ang": "3 Ti at 2.888, 3 Ti at 2.895, 6 Ti at 2.936"}, "neighbours_ang": "3 Ti at 2.947, 3 Ti at 2.958, 6 Ti at 2.979", "move_off_the_site_ang": 0.04, "segregation_on_the_coarser_mesh_eV": -0.396}}, {"height_ang": -3.51, "segregation_energy_eV": {"r2SCAN": -0.264, "PBEsol": -0.236, "RPBE": -0.224}, "r2SCAN": {"without_the_guest": {"stacking": "hexagonal", "neighbours_ang": "3 Ti at 2.883, 3 Ti at 2.888, 6 Ti at 2.936"}, "neighbours_ang": "3 Ti at 2.924, 3 Ti at 2.937, 6 Ti at 2.968", "move_off_the_site_ang": 0.03, "segregation_on_the_coarser_mesh_eV": -0.258}}, {"height_ang": -5.84, "segregation_energy_eV": {"r2SCAN": -0.027}, "r2SCAN": {"without_the_guest": {"stacking": "hexagonal", "neighbours_ang": "3 Ti at 2.868, 3 Ti at 2.883, 6 Ti at 2.936"}, "neighbours_ang": "6 Ti at 2.923, 6 Ti at 2.956", "move_off_the_site_ang": 0.01, "segregation_on_the_coarser_mesh_eV": -0.036}}, {"height_ang": -8.16, "segregation_energy_eV": {"r2SCAN": 0.019}, "r2SCAN": {"without_the_guest": {"stacking": "hexagonal", "neighbours_ang": "3 Ti at 2.868, 3 Ti at 2.876, 6 Ti at 2.936"}, "neighbours_ang": "6 Ti at 2.921, 6 Ti at 2.955", "move_off_the_site_ang": 0.0, "segregation_on_the_coarser_mesh_eV": 0.016}}, {"height_ang": -10.48, "role": "the reference", "stands_at_eV": 0.0, "r2SCAN": {"without_the_guest": {"stacking": "hexagonal", "neighbours_ang": "3 Ti at 2.871, 3 Ti at 2.876, 6 Ti at 2.936"}, "neighbours_ang": "6 Ti at 2.921, 6 Ti at 2.953", "move_off_the_site_ang": 0.0}}], "change_in_the_fault's_energy_for_each_percent_of_those_sites_mJ_per_m2": {"about": "It's an estimate for dilute guests spread at random, with no segregation. One part sums the energies on the 6 atomic planes of Ti nearest the fault, and is uncertain by about 2.4, from the reference alone. The other is from the fault's own stress, as each per cent changes the lattice by +0.07%, taken as alike along all axes.", "r2SCAN": -29.2, "its_parts": {"from_the_sites": -29.7, "from_the_lattice": 0.6}}, "relaxation_volume_at_the_reference_from_the_cell's_pressure_r2SCAN_ang3": 3.7, "clean_fault_r2SCAN": {"energy_mJ_per_m2": 343, "expansion_along_the_normal_ang": 0.08, "volume_for_each_site_ang3": 17.38}, "perfect_crystal_r2SCAN": {"space_group": "P6_3/mmc (194)", "unstrained_cell_to_which_the_indices_refer": {"a_ang": 2.936, "b_ang": 2.936, "c_ang": 4.639, "alpha": 90.0, "beta": 90.0, "gamma": 120.0}, "bulk_modulus_at_fixed_shape_and_sites_GPa": 117}, "structures_r2SCAN": {"about": "The atoms are those nearest the guest, in Å from it, with z along the fault's normal.", "cell_ang": [[8.808, -5.085, 0.0], [0.0, 10.17, 0.0], [-1.468, -0.848, 23.278]], "at_a_height_of_-1.17_ang": ["In 0.000 0.000 0.000", "Ti 0.002 -1.731 2.385", "Ti -1.498 0.867 2.385", "Ti 1.504 0.868 2.382", "Ti -1.464 -0.845 -2.425", "Ti 1.465 -0.846 -2.427", "Ti 0.000 1.691 -2.427", "Ti 1.498 2.574 -0.045", "Ti 2.978 0.010 -0.045", "Ti -1.481 -2.585 -0.045", "Ti -2.979 0.010 -0.045", "Ti 1.479 -2.587 -0.046", "Ti -1.501 2.574 -0.046", "Ti -2.976 -1.718 2.359", "Ti 2.978 -1.717 2.359", "Ti 0.002 3.438 2.359", "Ti 2.981 1.721 -2.414", "Ti -0.001 -3.442 -2.414", "Ti -2.982 1.720 -2.414", "Ti 0.000 0.000 -4.684", "Ti 1.470 -0.846 4.646", "Ti 0.003 1.696 4.646", "Ti -1.470 -0.848 4.647", "Ti -1.467 -4.214 2.310", "Ti -4.383 0.836 2.310", "Ti 1.472 -4.215 2.309", "Ti -2.914 3.383 2.309", "Ti 2.932 -3.379 -2.376", "Ti -1.460 4.229 -2.376", "Ti 4.394 -0.850 -2.376"], "at_the_reference": ["In 0.000 0.000 0.000", "Ti -1.485 -0.858 -2.365", "Ti 1.487 -0.858 2.363", "Ti 1.485 -0.858 -2.365", "Ti 0.000 1.717 2.363", "Ti 0.000 1.715 -2.365", "Ti -1.487 -0.859 2.364", "Ti 1.506 2.540 -0.005", "Ti 2.953 0.034 -0.005", "Ti -1.447 -2.574 -0.006", "Ti -2.953 0.034 -0.006", "Ti 1.448 -2.575 -0.006", "Ti -1.506 2.541 -0.006", "Ti 2.968 1.714 2.350", "Ti 0.000 -3.427 2.350", "Ti -2.968 1.713 2.350", "Ti 2.967 1.713 -2.353", "Ti 0.000 -3.426 -2.353", "Ti -2.967 1.713 -2.353", "Ti -0.001 0.000 4.601", "Ti 0.001 0.001 -4.613", "Ti -4.393 -0.833 2.330", "Ti -2.918 -3.388 2.330", "Ti 2.918 -3.388 2.330", "Ti -1.476 4.221 2.330", "Ti 2.918 -3.388 -2.334", "Ti 4.393 -0.833 -2.334", "Ti -1.475 4.221 -2.334", "Ti 1.475 4.221 -2.334", "Ti -4.374 -2.526 -0.005"]}, "run_times": ["r²SCAN relaxation of the perfect crystal, in the DFT code (2 atoms): 17 s on 8 vCPUs (AMD EPYC).", "r²SCAN relaxation of a fault, with single points of it and of the perfect crystal, in the DFT code (10 atoms): 127 s on 16 vCPUs (AMD EPYC).", "a search of a guest's sites and forms on the learned potential PET-MAD (120 atoms): 42 s on 16 vCPUs (AMD EPYC).", "r²SCAN runs of the wide cell without a guest, in the DFT code, 2 runs (120 atoms): 101 to 194 s each on 16 vCPUs (AMD EPYC).", "r²SCAN relaxation and single point of a guest at one site, in the DFT code, 5 runs (120 atoms): 42 to 130 s each on one H100.", "PBEsol search for the perfect crystal's volume, in the DFT code (2 atoms): 5 s on 8 vCPUs (AMD EPYC).", "PBEsol single points on r²SCAN's structures, in the DFT code, 3 runs (120 atoms): 520 to 556 s each on 16 vCPUs (AMD EPYC 9755).", "RPBE search for the perfect crystal's volume, in the DFT code (2 atoms): 7 s on 8 vCPUs (AMD EPYC).", "RPBE single points on r²SCAN's structures, in the DFT code, 3 runs (120 atoms): 534 to 643 s each on 16 vCPUs (AMD EPYC, Intel Xeon 6975P-C)."]}